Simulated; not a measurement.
{"formula": "Pt2AgZn2", "space_group": "P4/mbm", "property": "Bader charges", "method": {"name": "r²SCAN, with Bader's analysis of the density", "program": "our DFT code", "known_error": "In our tests on over 100 crystals, our DFT code's and VASP's mean charges of an element differed by 0.01 e in the median, and by about 0.3 e at most, in perchlorates, where our DFT code's match a calculation with all the electrons."}, "notes": ["A Bader charge is not an oxidation state: in a salt it's usually smaller, and in an alloy it also counts how the atoms share the space.", "Our own script averages the atoms' charges, and gives any maximum of the density on a bond between two like atoms of a non-metal or metalloid to those atoms.", "Electrons between the atoms, as in an electride, count as an atom's unless the density has a maximum there.", "The values leave out spin–orbit coupling."], "values": {"mean_charges_e": {"Pt": -0.71, "Ag": 0.18, "Zn": 0.62}, "mean_basin_volumes_Å3": {"Pt": 19.2, "Ag": 17.3, "Zn": 11.0}}, "structure": {"cell": {"a": 7.406, "c": 2.827}, "sites": [["Pt", "4g", 0.1387, 0.6387, 0], ["Ag", "2a", 0, 0, 0], ["Zn", "4h", 0.3408, 0.8408, 0.5]], "relaxed_in": "r²SCAN", "starting_structure": "a calculated one from the Alexandria database"}, "ground_state": {"method": "r²SCAN", "program": "our DFT code", "energy_above_hull_meV_per_atom": 83, "magnetic_order": "none"}, "run_times": {"this_property": ["Our DFT code, r²SCAN single point with Bader charges (10 atoms, 550 k-points): 33 s on 4 vCPUs (Intel Xeon)."]}}